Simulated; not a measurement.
{"formula": "ScCoGe", "space_group": "P4/nmm", "property": "altermagnetism and spin splitting", "method": {"name": "r²SCAN", "program": "dft", "known_error": "Its classing of a given order agreed with a second analysis for all 137 antiferromagnets in our tests, so it is as sure as the calculated order and structure."}, "notes": ["In the calculated order, spins are opposed in all of the Co–Co pairs at 2.75 Å and in none at 3.89 Å. The real crystal's pattern can be another.", "The remaining notes are on the crystal's structure and ground state.", "r²SCAN puts the magnetic metals Cr, Fe and Co too low in energy beside many of their compounds, so one that has been made can seem unstable, most of all where that element is among its competing phases.", "r²SCAN can give a metal moments that are too large, or that the real one lacks, and can choose the wrong order."], "caution": "The crystal's structure or ground state is in some doubt; see the notes after the results.", "values": {"is_altermagnet": false, "largest_spin_moment_within_a_sphere_μB": 0.98}, "structure": {"origin_choice": 2, "cell": {"a": 3.889, "c": 6.328}, "sites": [["Sc", "2c", 0.25, 0.25, 0.3074], ["Co", "2a", 0.75, 0.25, 0], ["Ge", "2c", 0.25, 0.25, 0.7721]], "relaxed_in": "r²SCAN", "starting_structure": "a calculated one from the Alexandria database"}, "ground_state": {"method": "r²SCAN", "program": "dft", "energy_above_hull_meV_per_atom": 39, "magnetic_order": "antiferromagnetic"}, "notes_on_the_results": {"notes": ["It isn't an altermagnet, since an inversion takes one spin's atoms to the other's, which makes the two spins' bands the same at every k-point. None of the orders that were searched is one.", "The remaining notes are on the crystal's structure and ground state.", "The crystal lies 39 meV per atom above another structure of this formula, one from the Materials Project in space group Pnma."]}}